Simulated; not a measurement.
{"material": "Ag on GaSb(001)", "family": "semiconductors under one contact", "design": {"semiconductor": "GaSb", "face": "(001)", "contact": "Ag"}, "name": "Ag on GaSb(001)", "semiconductor": "GaSb", "semiconductor_face": "(001)", "contact": "Ag", "contact_structure": "fcc", "contact_space_group": "Fm-3m", "spin": "none, so any magnetic order is left out", "terminating_element": null, "segregated_element": null, "method": "Periodic cells of alternating semiconductor and contact, each with two interfaces and its own orientation of the contact, which takes the strain. The learned potential PET-MAD chose each cell's endings and arrangement. Our DFT code then relaxed all but the semiconductor's middle in r²SCAN (PAW, 480 eV). A barrier joins r²SCAN's Fermi level to the bulk's HSE06 band edges through the electrostatic potential in that middle, with spin–orbit coupling in the valence edge. It and the interface energy are means of the cell's two interfaces. The interface energy is against the bulk semiconductor and the strained contact, whose strain energy is the learned potential's, at the chemical potentials given, which are in the middle of any range that is left free, and against the pure element for any added atoms. That with no reservoir has each cell at the potentials that favour it least, of those that the two crystals allow. A relaxation has settled once its forces are under 0.12 eV/Å and the next step promises under 0.03 eV, or once they are under 0.35 eV/Å and two steps have gained under 0.03 eV.", "check_against_measurements": {"summary": "The calculated electron barriers were compared with 84 published values, for cleanly laid metals and a few silicides on 16 semiconductors, and their difference between two semiconductors under one contact was 0.42 eV off (root mean square), or 0.38 eV without two partly finished cases. Diamond, SiC, GaN and ZnO were then set aside, as their barriers had been 0.6 to 1.2 eV off in separate checks of changing the contact, and on the other eleven it was 0.30 eV off, against 0.58 eV for predicting none, with barriers that were 0.16 eV too low on average, and nearly 0.4 eV on ZnS, ZnTe and CdTe. The difference between two contacts on one III–V crystal was worse than predicting none, and so was that between two nitrides or other such compounds on Si or Ge. On Ge, counting a later comparison, six of the seven contacts that were calculated under 0.35 eV measure 0.49 to 0.60. The ordered alloys, InAs, GaSb, AlSb, AlP, BP, BAs, BeTe, CdSe, the polar faces of CdS, compound contacts on any of these but Si and Ge, hole barriers, interface energies and the effect of changing the face are unchecked.", "properties": {"electron barrier": {"bar": "missed, with an error in a change of 0.42 eV, against a bar of 0.40 and 1.50 for predicting no change, once two partly finished cases are counted", "least_change_taken_as_resolved": "0.45 eV"}}, "failed": {"a barrier's change between two contacts on one III–V crystal": "an error in a change of 0.22 eV, against a bar of 0.40 and 0.17 for predicting no change", "a barrier's change between two nitrides or other such compounds on Si or Ge": "an error in a change of 0.36 eV, against a bar of 0.40 and 0.26 for predicting no change"}}, "notes": ["every interface is clean and at 0 K; the search lets the outer 3 to 4 Å of each crystal mix, which for a reactive metal can take up most or all of the contact, as that may be only 11 Å thick", "the search is short and can miss the lowest arrangement, and the barriers have no image lowering or band bending", "the k-mesh is shifted to leave out the zone's centre, so states at a band's very edge aren't sampled; a negative barrier means that the Fermi level lies in the band, and its size is rough", "VASP supplied the band edges' small steps from the k-mesh to the true extrema, and the spin–orbit shift"], "caution": "Some of these results are doubtful; see the notes after them.", "electron_barrier_eV": 0.39, "hole_barrier_eV": 0.14, "hse06_band_gap_eV": 0.54, "interface_energy_J_per_m2": 0.65, "interface_energy_with_no_reservoir_J_per_m2": 0.72, "values_are": "means over the cells", "cells_without_a_result": 0, "barrier_standard_error_eV": 0.07, "barrier_standard_error_is": "from the 0.14 eV by which such a contact's cells usually scatter", "chemical_potentials_against_the_elements_eV": {"Ga": -0.23, "Sb": -0.23, "Ag": 0.0}, "cells": [{"contact_face": "(110)", "contact_strains_percent": [5.6, -0.4], "area_angstrom2": 75.2, "formula": "Ag54Ga32Sb32", "electron_barrier_eV": 0.38, "hole_barrier_eV": 0.15, "interface_energy_J_per_m2": 0.58, "k_mesh": [4, 4, 1], "largest_force_eV_per_angstrom": 0.03, "relaxation_settled": true, "thickest_mixed_layer_angstrom": 0.0, "contact_atoms": 54, "contact_atoms_over_3.6_angstrom_from_the_semiconductors": 30, "structure_from_the_learned_potential": {"lattice_angstrom": [[8.672, 0.0, 0.0], [0.0, 8.672, 0.0], [-2.17, -1.595, 37.261]], "species": ["Ag", "Ag", "Ag", "Ag", "Ag", "Ag", "Ag", "Ag", "Ag", "Ag", "Ag", "Ag", "Ag", "Ag", "Ag", "Ag", "Ag", "Ag", "Ga", "Ga", "Ga", "Ga", "Sb", "Sb", "Sb", "Sb", "Ga", "Ga", "Ga", "Ga", "Sb", "Sb", "Sb", "Sb", "Ga", "Ga", "Ga", "Ga", "Sb", "Sb", "Sb", "Sb", "Ga", "Ga", "Ga", "Ga", "Sb", "Sb", "Sb", "Sb", "Ga", "Ga", "Ga", "Ga", "Sb", "Sb", "Sb", "Sb", "Ga", "Ga", "Ga", "Ga", "Sb", "Sb", "Sb", "Sb", "Ga", "Ga", "Ga", "Ga", "Sb", "Sb", "Sb", "Sb", "Ga", "Ga", "Ga", "Ga", "Sb", "Sb", "Sb", "Sb", "Ag", "Ag", "Ag", "Ag", "Ag", "Ag", "Ag", "Ag", "Ag", "Ag", "Ag", "Ag", "Ag", "Ag", "Ag", "Ag", "Ag", "Ag", "Ag", "Ag", "Ag", "Ag", "Ag", "Ag", "Ag", "Ag", "Ag", "Ag", "Ag", "Ag", "Ag", "Ag", "Ag", "Ag", "Ag", "Ag"], "cartesian_positions_angstrom": [[-0.002, 2.208, -15.768], [4.334, 2.208, -15.768], [-0.002, 5.081, -15.642], [4.334, 5.081, -15.642], [-0.002, 8.005, -15.631], [4.334, 8.004, -15.631], [2.164, 6.541, -14.239], [6.499, 6.541, -14.239], [6.502, 0.756, -14.209], [2.165, 3.656, -14.215], [2.166, 0.755, -14.208], [6.502, 3.656, -14.214], [-0.002, 2.205, -12.989], [4.334, 2.205, -12.989], [-0.003, 5.116, -12.765], [-0.005, 7.967, -12.754], [4.332, 5.116, -12.765], [4.333, 7.967, -12.754], [6.502, 6.506, -11.614], [2.165, 6.508, -11.614], [6.502, 2.166, -11.61], [2.166, 2.167, -11.61], [6.507, 4.333, -10.015], [2.17, 4.333, -10.015], [6.509, 8.676, -10.013], [2.172, 0.005, -10.013], [4.338, 4.345, -8.45], [0.002, 4.346, -8.45], [0.003, 8.666, -8.447], [4.339, 8.666, -8.447], [4.336, 6.505, -6.9], [4.337, 2.17, -6.911], [0.001, 6.505, -6.9], [0.0, 2.171, -6.911], [6.504, 2.168, -5.366], [6.504, 6.504, -5.366], [2.168, 2.168, -5.366], [2.168, 6.504, -5.366], [6.504, 4.336, -3.833], [6.504, 8.672, -3.833], [2.168, 4.336, -3.833], [2.168, 8.672, -3.833], [0.0, 0.0, -2.3], [0.0, 4.336, -2.3], [4.336, 0.0, -2.3], [4.336, 4.336, -2.3], [0.0, 2.168, -0.766], [0.0, 6.504, -0.766], [4.336, 2.168, -0.766], [4.336, 6.504, -0.766], [2.168, 6.504, 0.766], [2.168, 2.168, 0.766], [6.504, 6.504, 0.766], [6.504, 2.168, 0.766], [2.168, 8.672, 2.3], [2.168, 4.336, 2.3], [6.504, 8.672, 2.3], [6.504, 4.336, 2.3], [4.336, 4.336, 3.833], [4.336, 0.0, 3.833], [0.0, 4.336, 3.833], [0.0, 0.0, 3.833], [4.336, 6.504, 5.366], [4.336, 2.168, 5.366], [0.0, 6.504, 5.366], [0.0, 2.168, 5.366], [6.504, 2.165, 6.897], [6.504, 6.502, 6.91], [2.168, 2.166, 6.897], [2.168, 6.502, 6.909], [6.504, 0.006, 8.44], [2.168, 0.006, 8.44], [2.167, 4.324, 8.438], [6.503, 4.324, 8.439], [8.673, 0.003, 9.991], [4.336, 0.003, 9.991], [4.334, 4.318, 9.988], [8.671, 4.319, 9.988], [8.671, 6.498, 11.53], [4.335, 6.497, 11.53], [4.333, 2.163, 11.594], [8.669, 2.162, 11.595], [6.502, 0.634, 13.001], [2.166, 0.636, 13.001], [2.163, 3.497, 13.048], [6.499, 3.496, 13.048], [6.503, 6.402, 13.145], [2.167, 6.403, 13.145], [4.333, 4.951, 14.458], [8.669, 4.951, 14.458], [4.334, 7.848, 14.438], [8.67, 7.848, 14.438], [8.668, 2.06, 14.503], [4.332, 2.061, 14.504], [6.501, 0.592, 15.85], [2.165, 0.592, 15.849], [6.5, 3.528, 15.896], [2.164, 3.528, 15.896], [6.5, 6.392, 15.945], [2.164, 6.391, 15.945], [4.332, 7.838, 17.307], [8.668, 7.838, 17.307], [4.332, 2.062, 17.307], [8.668, 2.062, 17.306], [4.332, 4.949, 17.34], [8.668, 4.949, 17.34], [2.164, 0.612, 18.687], [6.5, 0.612, 18.687], [2.164, 3.504, 18.754], [6.5, 3.503, 18.754], [2.164, 6.394, 18.779], [6.5, 6.394, 18.778], [8.668, 2.063, 20.158], [4.332, 2.063, 20.159], [8.668, 4.946, 20.198], [4.332, 4.947, 20.198], [8.668, 7.835, 20.17], [4.332, 7.835, 20.169]]}, "structure_relaxed_in_r2scan": {"lattice_angstrom": [[8.672, 0.0, 0.0], [0.0, 8.672, 0.0], [-2.171, -1.505, 37.241]], "species": ["Ag", "Ag", "Ag", "Ag", "Ag", "Ag", "Ag", "Ag", "Ag", "Ag", "Ag", "Ag", "Ag", "Ag", "Ag", "Ag", "Ag", "Ag", "Ga", "Ga", "Ga", "Ga", "Sb", "Sb", "Sb", "Sb", "Ga", "Ga", "Ga", "Ga", "Sb", "Sb", "Sb", "Sb", "Ga", "Ga", "Ga", "Ga", "Sb", "Sb", "Sb", "Sb", "Ga", "Ga", "Ga", "Ga", "Sb", "Sb", "Sb", "Sb", "Ga", "Ga", "Ga", "Ga", "Sb", "Sb", "Sb", "Sb", "Ga", "Ga", "Ga", "Ga", "Sb", "Sb", "Sb", "Sb", "Ga", "Ga", "Ga", "Ga", "Sb", "Sb", "Sb", "Sb", "Ga", "Ga", "Ga", "Ga", "Sb", "Sb", "Sb", "Sb", "Ag", "Ag", "Ag", "Ag", "Ag", "Ag", "Ag", "Ag", "Ag", "Ag", "Ag", "Ag", "Ag", "Ag", "Ag", "Ag", "Ag", "Ag", "Ag", "Ag", "Ag", "Ag", "Ag", "Ag", "Ag", "Ag", "Ag", "Ag", "Ag", "Ag", "Ag", "Ag", "Ag", "Ag", "Ag", "Ag"], "cartesian_positions_angstrom": [[-0.004, 2.182, -15.788], [4.332, 2.181, -15.789], [-0.004, 5.05, -15.675], [4.332, 5.05, -15.675], [-0.004, 7.98, -15.673], [4.332, 7.98, -15.673], [2.163, 6.526, -14.264], [6.499, 6.526, -14.265], [6.5, 0.738, -14.227], [2.164, 3.644, -14.232], [2.164, 0.737, -14.227], [6.5, 3.645, -14.231], [-0.004, 2.193, -13.008], [4.332, 2.193, -13.008], [-0.004, 5.11, -12.8], [-0.005, 7.948, -12.796], [4.332, 5.11, -12.799], [4.331, 7.948, -12.796], [6.5, 6.534, -11.628], [2.164, 6.534, -11.628], [6.5, 2.208, -11.594], [2.164, 2.208, -11.594], [6.502, 4.373, -10.001], [2.166, 4.373, -10.001], [6.503, 8.695, -10.01], [2.167, 0.024, -10.01], [4.334, 4.357, -8.43], [-0.002, 4.357, -8.43], [-0.001, 8.684, -8.437], [4.335, 8.684, -8.437], [4.336, 6.519, -6.901], [4.336, 2.18, -6.906], [0.0, 6.519, -6.901], [-0.0, 2.18, -6.906], [6.504, 2.168, -5.366], [6.504, 6.504, -5.366], [2.168, 2.168, -5.366], [2.168, 6.504, -5.366], [6.504, 4.336, -3.833], [6.504, 8.672, -3.833], [2.168, 4.336, -3.833], [2.168, 8.672, -3.833], [0.0, 0.0, -2.3], [0.0, 4.336, -2.3], [4.336, 0.0, -2.3], [4.336, 4.336, -2.3], [0.0, 2.168, -0.766], [0.0, 6.504, -0.766], [4.336, 2.168, -0.766], [4.336, 6.504, -0.766], [2.168, 6.504, 0.766], [2.168, 2.168, 0.766], [6.504, 6.504, 0.766], [6.504, 2.168, 0.766], [2.168, 8.672, 2.3], [2.168, 4.336, 2.3], [6.504, 8.672, 2.3], [6.504, 4.336, 2.3], [4.336, 4.336, 3.833], [4.336, 0.0, 3.833], [0.0, 4.336, 3.833], [0.0, 0.0, 3.833], [4.336, 6.504, 5.366], [4.336, 2.168, 5.366], [0.0, 6.504, 5.366], [0.0, 2.168, 5.366], [6.504, 2.157, 6.912], [6.504, 6.494, 6.924], [2.167, 2.157, 6.912], [2.167, 6.494, 6.924], [6.501, -0.005, 8.467], [2.165, -0.005, 8.467], [2.165, 4.314, 8.468], [6.501, 4.314, 8.468], [8.669, -0.015, 10.025], [4.333, -0.015, 10.025], [4.333, 4.3, 10.026], [8.669, 4.3, 10.026], [8.667, 6.479, 11.56], [4.331, 6.478, 11.56], [4.33, 2.135, 11.637], [8.666, 2.135, 11.637], [6.498, 0.633, 13.012], [2.161, 0.634, 13.012], [2.161, 3.516, 13.053], [6.497, 3.515, 13.053], [6.498, 6.41, 13.176], [2.162, 6.411, 13.176], [4.329, 4.95, 14.461], [8.665, 4.95, 14.461], [4.329, 7.859, 14.443], [8.665, 7.859, 14.443], [8.665, 2.069, 14.505], [4.328, 2.069, 14.505], [6.497, 0.595, 15.859], [2.161, 0.595, 15.859], [6.497, 3.532, 15.89], [2.16, 3.532, 15.89], [6.496, 6.396, 15.945], [2.16, 6.396, 15.945], [4.328, 7.844, 17.298], [8.665, 7.844, 17.298], [4.328, 2.072, 17.289], [8.664, 2.072, 17.289], [4.328, 4.953, 17.321], [8.664, 4.953, 17.321], [2.16, 0.622, 18.668], [6.496, 0.622, 18.668], [2.16, 3.518, 18.724], [6.496, 3.518, 18.724], [2.16, 6.41, 18.744], [6.496, 6.41, 18.744], [8.664, 2.095, 20.138], [4.328, 2.095, 20.138], [8.664, 4.974, 20.176], [4.328, 4.974, 20.176], [8.664, 7.872, 20.147], [4.328, 7.872, 20.147]]}}, {"contact_face": "(100)", "contact_strains_percent": [5.6, 5.6], "area_angstrom2": 37.6, "formula": "Ag28Ga14Sb16", "electron_barrier_eV": 0.43, "hole_barrier_eV": 0.11, "interface_energy_J_per_m2": 0.62, "k_mesh": [4, 4, 1], "largest_force_eV_per_angstrom": 0.02, "relaxation_settled": true, "thickest_mixed_layer_angstrom": 0.0, "contact_atoms": 28, "contact_atoms_over_3.6_angstrom_from_the_semiconductors": 20, "structure_from_the_learned_potential": {"lattice_angstrom": [[4.336, 4.336, 0.0], [-4.336, 4.336, 0.0], [-2.164, 2.162, 36.773]], "species": ["Ag", "Ag", "Ag", "Ag", "Ag", "Ag", "Ag", "Ag", "Sb", "Sb", "Ga", "Ga", "Sb", "Sb", "Ga", "Ga", "Sb", "Sb", "Ga", "Ga", "Sb", "Sb", "Ga", "Ga", "Sb", "Sb", "Ga", "Ga", "Sb", "Sb", "Ga", "Ga", "Sb", "Sb", "Ga", "Ga", "Sb", "Sb", "Ag", "Ag", "Ag", "Ag", "Ag", "Ag", "Ag", "Ag", "Ag", "Ag", "Ag", "Ag", "Ag", "Ag", "Ag", "Ag", "Ag", "Ag", "Ag", "Ag"], "cartesian_positions_angstrom": [[0.006, 2.165, -13.831], [0.003, 6.501, -13.831], [-2.165, 4.335, -13.817], [2.171, 4.332, -13.816], [0.003, 4.333, -11.985], [0.003, 8.667, -11.985], [-2.162, 2.166, -11.802], [2.171, 2.166, -11.802], [-2.167, 4.336, -10.027], [2.168, 4.337, -10.027], [-0.0, 4.338, -8.451], [-0.0, 8.674, -8.451], [0.0, 2.169, -6.904], [0.001, 6.506, -6.904], [-2.168, 2.168, -5.366], [2.168, 2.168, -5.366], [-2.168, 4.336, -3.833], [2.168, 4.336, -3.833], [0.0, 0.0, -2.3], [0.0, 4.336, -2.3], [0.0, 2.168, -0.766], [0.0, 6.504, -0.766], [-2.168, 2.168, 0.766], [2.168, 2.168, 0.766], [-2.168, 4.336, 2.3], [2.168, 4.336, 2.3], [0.0, 0.0, 3.833], [0.0, 4.336, 3.833], [0.0, 2.168, 5.366], [0.0, 6.504, 5.366], [-2.168, 2.166, 6.902], [2.168, 2.166, 6.902], [-2.17, 4.334, 8.442], [2.166, 4.333, 8.442], [-0.003, 8.666, 9.987], [-0.002, 4.33, 9.987], [0.007, 2.162, 11.562], [0.006, 6.498, 11.562], [2.173, 6.498, 13.338], [-2.163, 6.5, 13.338], [0.003, 4.332, 13.519], [0.002, 8.668, 13.519], [0.004, 2.165, 15.349], [0.005, 6.5, 15.349], [-2.164, 4.331, 15.367], [2.171, 4.332, 15.368], [0.006, 8.667, 17.258], [2.173, 6.499, 17.244], [-2.163, 6.498, 17.242], [0.004, 4.331, 17.26], [0.005, 6.499, 19.152], [2.175, 4.329, 19.153], [-2.162, 4.33, 19.154], [0.006, 2.161, 19.152], [0.008, 4.329, 21.061], [-2.161, 6.497, 21.047], [2.174, 6.496, 21.046], [0.008, 8.664, 21.065]]}, "structure_relaxed_in_r2scan": {"lattice_angstrom": [[4.336, 4.336, 0.0], [-4.336, 4.336, 0.0], [-2.166, 2.165, 36.715]], "species": ["Ag", "Ag", "Ag", "Ag", "Ag", "Ag", "Ag", "Ag", "Sb", "Sb", "Ga", "Ga", "Sb", "Sb", "Ga", "Ga", "Sb", "Sb", "Ga", "Ga", "Sb", "Sb", "Ga", "Ga", "Sb", "Sb", "Ga", "Ga", "Sb", "Sb", "Ga", "Ga", "Sb", "Sb", "Ga", "Ga", "Sb", "Sb", "Ag", "Ag", "Ag", "Ag", "Ag", "Ag", "Ag", "Ag", "Ag", "Ag", "Ag", "Ag", "Ag", "Ag", "Ag", "Ag", "Ag", "Ag", "Ag", "Ag"], "cartesian_positions_angstrom": [[0.003, 2.166, -13.84], [0.002, 6.502, -13.84], [-2.166, 4.335, -13.82], [2.171, 4.334, -13.82], [0.002, 4.334, -12.019], [0.002, 8.67, -12.019], [-2.165, 2.167, -11.821], [2.17, 2.167, -11.821], [-2.168, 4.335, -9.99], [2.168, 4.336, -9.99], [0.001, 4.337, -8.428], [0.001, 8.674, -8.428], [-0.001, 2.169, -6.888], [-0.001, 6.505, -6.888], [-2.168, 2.168, -5.366], [2.168, 2.168, -5.366], [-2.168, 4.336, -3.833], [2.168, 4.336, -3.833], [0.0, 0.0, -2.3], [0.0, 4.336, -2.3], [0.0, 2.168, -0.766], [0.0, 6.504, -0.766], [-2.168, 2.168, 0.766], [2.168, 2.168, 0.766], [-2.168, 4.336, 2.3], [2.168, 4.336, 2.3], [0.0, 0.0, 3.833], [0.0, 4.336, 3.833], [0.0, 2.168, 5.366], [0.0, 6.504, 5.366], [-2.167, 2.166, 6.894], [2.169, 2.166, 6.894], [-2.166, 4.333, 8.42], [2.17, 4.333, 8.42], [0.002, 8.668, 9.963], [0.002, 4.332, 9.963], [0.005, 2.163, 11.528], [0.005, 6.5, 11.528], [2.173, 6.498, 13.363], [-2.163, 6.499, 13.363], [0.005, 4.331, 13.564], [0.005, 8.667, 13.564], [0.005, 2.163, 15.368], [0.006, 6.499, 15.368], [-2.163, 4.33, 15.387], [2.173, 4.331, 15.387], [0.006, 8.667, 17.265], [2.174, 6.499, 17.257], [-2.162, 6.498, 17.256], [0.006, 4.331, 17.266], [0.006, 6.499, 19.136], [2.174, 4.33, 19.136], [-2.163, 4.331, 19.136], [0.006, 2.162, 19.136], [0.006, 4.33, 21.012], [-2.162, 6.499, 21.004], [2.174, 6.499, 21.003], [0.005, 8.666, 21.013]]}}, {"contact_face": "(100)", "contact_strains_percent": [-0.4, -0.4], "area_angstrom2": 75.2, "formula": "Ag64Ga34Sb36", "electron_barrier_eV": 0.36, "hole_barrier_eV": 0.17, "interface_energy_J_per_m2": 0.71, "rough_electron_barriers_at_the_semiconductors_upper_and_lower_faces_from_the_field_in_its_middle_eV": [0.48, 0.24], "k_mesh": [4, 4, 1], "largest_force_eV_per_angstrom": 0.033, "relaxation_settled": true, "thickest_mixed_layer_angstrom": 0.0, "contact_atoms": 64, "contact_atoms_over_3.6_angstrom_from_the_semiconductors": 46, "structure_from_the_learned_potential": {"lattice_angstrom": [[8.672, 0.0, 0.0], [0.0, 8.672, 0.0], [3.596, -1.461, 41.932]], "species": ["Ag", "Ag", "Ag", "Ag", "Ag", "Ag", "Ag", "Ag", "Ag", "Ag", "Ag", "Ag", "Ag", "Ag", "Ag", "Ag", "Ag", "Ag", "Ag", "Sb", "Sb", "Sb", "Sb", "Ga", "Ga", "Ga", "Ga", "Sb", "Sb", "Sb", "Sb", "Ga", "Ga", "Ga", "Ga", "Sb", "Sb", "Sb", "Sb", "Ga", "Ga", "Ga", "Ga", "Sb", "Sb", "Sb", "Sb", "Ga", "Ga", "Ga", "Ga", "Sb", "Sb", "Sb", "Sb", "Ga", "Ga", "Ga", "Ga", "Sb", "Sb", "Sb", "Sb", "Ga", "Ga", "Ga", "Ga", "Sb", "Sb", "Sb", "Sb", "Ga", "Ga", "Ga", "Ga", "Sb", "Sb", "Sb", "Sb", "Ga", "Ga", "Ga", "Ga", "Sb", "Sb", "Sb", "Sb", "Ga", "Ga", "Ag", "Ag", "Ag", "Ag", "Ag", "Ag", "Ag", "Ag", "Ag", "Ag", "Ag", "Ag", "Ag", "Ag", "Ag", "Ag", "Ag", "Ag", "Ag", "Ag", "Ag", "Ag", "Ag", "Ag", "Ag", "Ag", "Ag", "Ag", "Ag", "Ag", "Ag", "Ag", "Ag", "Ag", "Ag", "Ag", "Ag", "Ag", "Ag", "Ag", "Ag", "Ag", "Ag", "Ag", "Ag"], "cartesian_positions_angstrom": [[4.342, 7.228, -17.479], [4.342, 1.453, -17.478], [1.482, 4.342, -17.454], [7.204, 4.342, -17.457], [1.467, 7.248, -17.45], [7.228, 7.249, -17.45], [7.228, 1.434, -17.449], [4.347, 4.341, -17.454], [1.467, 1.435, -17.449], [-0.014, 5.759, -15.477], [8.657, 2.923, -15.475], [2.895, 0.004, -15.383], [5.805, 0.005, -15.381], [5.791, 5.776, -15.36], [5.789, 2.906, -15.36], [2.903, 5.766, -15.333], [0.018, 0.006, -15.317], [2.902, 2.916, -15.335], [1.263, 4.34, -13.352], [4.346, 7.097, -13.151], [4.34, 1.586, -13.15], [8.675, 6.946, -13.017], [8.668, 1.734, -13.015], [2.205, 6.652, -11.54], [2.199, 2.026, -11.538], [6.484, 2.059, -11.536], [6.493, 6.624, -11.534], [6.481, 4.34, -10.13], [2.204, 4.338, -10.128], [6.485, 8.678, -9.854], [2.184, 8.674, -9.828], [8.674, 4.339, -8.556], [4.349, 4.338, -8.509], [8.66, 8.675, -8.359], [4.344, 8.674, -8.333], [4.337, 6.469, -6.894], [4.337, 2.207, -6.894], [0.0, 6.467, -6.916], [-0.0, 2.21, -6.916], [6.504, 2.168, -5.366], [6.504, 6.504, -5.366], [2.168, 2.168, -5.366], [2.168, 6.504, -5.366], [6.504, 4.336, -3.833], [6.504, 8.672, -3.833], [2.168, 4.336, -3.833], [2.168, 8.672, -3.833], [0.0, 0.0, -2.3], [0.0, 4.336, -2.3], [4.336, 0.0, -2.3], [4.336, 4.336, -2.3], [0.0, 2.168, -0.766], [0.0, 6.504, -0.766], [4.336, 2.168, -0.766], [4.336, 6.504, -0.766], [2.168, 6.504, 0.766], [2.168, 2.168, 0.766], [6.504, 6.504, 0.766], [6.504, 2.168, 0.766], [2.168, 8.672, 2.3], [2.168, 4.336, 2.3], [6.504, 8.672, 2.3], [6.504, 4.336, 2.3], [4.336, 4.336, 3.833], [4.336, 0.0, 3.833], [0.0, 4.336, 3.833], [0.0, 0.0, 3.833], [4.336, 6.504, 5.366], [4.336, 2.168, 5.366], [0.0, 6.504, 5.366], [0.0, 2.168, 5.366], [6.504, 2.151, 6.877], [6.504, 6.519, 6.877], [2.168, 2.179, 6.936], [2.168, 6.491, 6.935], [6.505, 4.334, 8.357], [6.501, 8.671, 8.405], [2.166, 8.67, 8.474], [2.169, 4.335, 8.528], [8.65, 8.667, 9.982], [4.351, 8.668, 9.984], [4.43, 4.331, 10.006], [8.58, 4.331, 10.008], [8.369, 6.522, 11.569], [4.628, 6.522, 11.571], [8.374, 2.139, 11.57], [4.627, 2.142, 11.571], [2.161, 5.669, 12.273], [2.164, 2.988, 12.281], [6.495, 7.182, 13.87], [6.498, 1.466, 13.869], [6.492, 4.322, 14.09], [3.601, 7.236, 14.123], [0.717, 1.421, 14.123], [0.714, 7.233, 14.124], [3.605, 1.421, 14.123], [0.691, 4.327, 14.228], [3.618, 4.329, 14.229], [7.898, -0.007, 16.095], [5.098, 8.664, 16.092], [2.161, 8.663, 16.15], [7.906, 5.79, 16.172], [5.082, 2.866, 16.171], [5.08, 5.788, 16.17], [7.908, 2.866, 16.174], [2.157, 5.801, 16.22], [2.158, 2.853, 16.221], [3.62, 1.422, 18.237], [3.62, 7.232, 18.237], [3.614, 4.326, 18.244], [0.702, 1.423, 18.239], [0.702, 7.232, 18.238], [0.707, 4.327, 18.246], [6.495, 1.426, 18.246], [6.494, 7.229, 18.245], [6.494, 4.327, 18.266], [2.163, 8.665, 20.314], [2.163, 5.774, 20.311], [2.165, 2.879, 20.317], [7.941, 8.664, 20.32], [7.943, 5.774, 20.316], [7.943, 2.878, 20.319], [5.048, 8.665, 20.326], [5.046, 5.773, 20.322], [5.045, 2.878, 20.327], [0.717, 7.217, 22.384], [0.717, 4.327, 22.385], [0.717, 1.434, 22.388], [6.497, 7.216, 22.381], [6.496, 4.326, 22.389], [6.495, 1.436, 22.393], [3.604, 7.217, 22.396], [3.604, 4.328, 22.412], [3.604, 1.435, 22.416]]}, "structure_relaxed_in_r2scan": {"lattice_angstrom": [[8.672, 0.0, 0.0], [0.0, 8.672, 0.0], [3.528, -1.486, 41.917]], "species": ["Ag", "Ag", "Ag", "Ag", "Ag", "Ag", "Ag", "Ag", "Ag", "Ag", "Ag", "Ag", "Ag", "Ag", "Ag", "Ag", "Ag", "Ag", "Ag", "Sb", "Sb", "Sb", "Sb", "Ga", "Ga", "Ga", "Ga", "Sb", "Sb", "Sb", "Sb", "Ga", "Ga", "Ga", "Ga", "Sb", "Sb", "Sb", "Sb", "Ga", "Ga", "Ga", "Ga", "Sb", "Sb", "Sb", "Sb", "Ga", "Ga", "Ga", "Ga", "Sb", "Sb", "Sb", "Sb", "Ga", "Ga", "Ga", "Ga", "Sb", "Sb", "Sb", "Sb", "Ga", "Ga", "Ga", "Ga", "Sb", "Sb", "Sb", "Sb", "Ga", "Ga", "Ga", "Ga", "Sb", "Sb", "Sb", "Sb", "Ga", "Ga", "Ga", "Ga", "Sb", "Sb", "Sb", "Sb", "Ga", "Ga", "Ag", "Ag", "Ag", "Ag", "Ag", "Ag", "Ag", "Ag", "Ag", "Ag", "Ag", "Ag", "Ag", "Ag", "Ag", "Ag", "Ag", "Ag", "Ag", "Ag", "Ag", "Ag", "Ag", "Ag", "Ag", "Ag", "Ag", "Ag", "Ag", "Ag", "Ag", "Ag", "Ag", "Ag", "Ag", "Ag", "Ag", "Ag", "Ag", "Ag", "Ag", "Ag", "Ag", "Ag", "Ag"], "cartesian_positions_angstrom": [[4.366, 7.238, -17.486], [4.365, 1.466, -17.488], [1.496, 4.349, -17.452], [7.213, 4.344, -17.466], [1.482, 7.255, -17.468], [7.243, 7.256, -17.476], [7.245, 1.449, -17.462], [4.36, 4.353, -17.455], [1.482, 1.451, -17.466], [-0.018, 5.771, -15.486], [8.664, 2.928, -15.474], [2.894, 0.011, -15.442], [5.823, 0.005, -15.432], [5.785, 5.775, -15.375], [5.781, 2.914, -15.38], [2.913, 5.777, -15.359], [0.031, 0.01, -15.376], [2.914, 2.929, -15.348], [1.262, 4.348, -13.392], [4.299, 7.149, -13.133], [4.324, 1.508, -13.143], [8.631, 6.99, -13.024], [8.667, 1.683, -13.022], [2.158, 6.649, -11.535], [2.183, 2.003, -11.532], [6.486, 2.043, -11.541], [6.464, 6.621, -11.532], [6.453, 4.331, -10.138], [2.194, 4.33, -10.139], [6.467, 8.671, -9.856], [2.163, 8.662, -9.814], [8.659, 4.333, -8.576], [4.334, 4.334, -8.512], [8.642, 8.67, -8.354], [4.329, 8.669, -8.328], [4.336, 6.462, -6.894], [4.334, 2.206, -6.895], [-0.003, 6.455, -6.919], [-0.003, 2.213, -6.919], [6.504, 2.168, -5.366], [6.504, 6.504, -5.366], [2.168, 2.168, -5.366], [2.168, 6.504, -5.366], [6.504, 4.336, -3.833], [6.504, 8.672, -3.833], [2.168, 4.336, -3.833], [2.168, 8.672, -3.833], [0.0, 0.0, -2.3], [0.0, 4.336, -2.3], [4.336, 0.0, -2.3], [4.336, 4.336, -2.3], [0.0, 2.168, -0.766], [0.0, 6.504, -0.766], [4.336, 2.168, -0.766], [4.336, 6.504, -0.766], [2.168, 6.504, 0.766], [2.168, 2.168, 0.766], [6.504, 6.504, 0.766], [6.504, 2.168, 0.766], [2.168, 8.672, 2.3], [2.168, 4.336, 2.3], [6.504, 8.672, 2.3], [6.504, 4.336, 2.3], [4.336, 4.336, 3.833], [4.336, 0.0, 3.833], [0.0, 4.336, 3.833], [0.0, 0.0, 3.833], [4.336, 6.504, 5.366], [4.336, 2.168, 5.366], [0.0, 6.504, 5.366], [0.0, 2.168, 5.366], [6.505, 2.148, 6.882], [6.506, 6.53, 6.882], [2.171, 2.191, 6.941], [2.171, 6.491, 6.942], [6.519, 4.341, 8.363], [6.514, 8.676, 8.432], [2.18, 8.679, 8.477], [2.184, 4.342, 8.541], [8.68, 8.68, 9.997], [4.358, 8.676, 10.004], [4.457, 4.343, 10.023], [8.595, 4.348, 10.025], [8.374, 6.55, 11.595], [4.66, 6.536, 11.601], [8.383, 2.151, 11.59], [4.67, 2.147, 11.595], [2.171, 5.664, 12.26], [2.184, 3.002, 12.248], [6.498, 7.196, 13.914], [6.5, 1.452, 13.907], [6.496, 4.326, 14.133], [3.595, 7.234, 14.138], [0.717, 1.424, 14.146], [0.715, 7.218, 14.154], [3.598, 1.429, 14.132], [0.69, 4.323, 14.232], [3.613, 4.334, 14.23], [7.889, -0.01, 16.098], [5.089, 8.667, 16.095], [2.166, 8.67, 16.159], [7.904, 5.776, 16.183], [5.067, 2.87, 16.183], [5.069, 5.782, 16.18], [7.904, 2.865, 16.188], [2.156, 5.794, 16.224], [2.161, 2.86, 16.223], [3.61, 1.416, 18.244], [3.612, 7.234, 18.238], [3.606, 4.328, 18.25], [0.692, 1.418, 18.226], [0.691, 7.233, 18.217], [0.695, 4.324, 18.236], [6.482, 1.425, 18.244], [6.481, 7.222, 18.236], [6.48, 4.324, 18.281], [2.142, 8.659, 20.303], [2.141, 5.769, 20.297], [2.143, 2.877, 20.308], [7.92, 8.66, 20.298], [7.931, 5.769, 20.302], [7.927, 2.875, 20.316], [5.036, 8.66, 20.328], [5.026, 5.766, 20.331], [5.021, 2.874, 20.336], [0.689, 7.213, 22.36], [0.686, 4.316, 22.372], [0.685, 1.427, 22.37], [6.471, 7.208, 22.367], [6.46, 4.315, 22.393], [6.461, 1.432, 22.389], [3.574, 7.21, 22.385], [3.57, 4.312, 22.414], [3.57, 1.428, 22.411]]}}, {"contact_face": "(110)", "contact_strains_percent": [5.6, -0.4], "area_angstrom2": 75.2, "formula": "Ag54Ga32Sb36", "electron_barrier_eV": 0.4, "hole_barrier_eV": 0.14, "interface_energy_J_per_m2": 0.7, "k_mesh": [4, 2, 1], "largest_force_eV_per_angstrom": 0.029, "relaxation_settled": true, "thickest_mixed_layer_angstrom": 0.0, "contact_atoms": 54, "contact_atoms_over_3.6_angstrom_from_the_semiconductors": 34, "structure_from_the_learned_potential": {"lattice_angstrom": [[4.336, 4.336, 0.0], [-8.672, 8.672, 0.0], [-0.728, -3.621, 39.652]], "species": ["Ag", "Ag", "Ag", "Ag", "Ag", "Ag", "Ag", "Ag", "Ag", "Ag", "Ag", "Ag", "Ag", "Ag", "Ag", "Ag", "Ag", "Ag", "Sb", "Sb", "Sb", "Sb", "Ga", "Ga", "Ga", "Ga", "Sb", "Sb", "Sb", "Sb", "Ga", "Ga", "Ga", "Ga", "Sb", "Sb", "Sb", "Sb", "Ga", "Ga", "Ga", "Ga", "Sb", "Sb", "Sb", "Sb", "Ga", "Ga", "Ga", "Ga", "Sb", "Sb", "Sb", "Sb", "Ga", "Ga", "Ga", "Ga", "Sb", "Sb", "Sb", "Sb", "Ga", "Ga", "Ga", "Ga", "Sb", "Sb", "Sb", "Sb", "Ga", "Ga", "Ga", "Ga", "Sb", "Sb", "Sb", "Sb", "Ga", "Ga", "Ga", "Ga", "Sb", "Sb", "Sb", "Sb", "Ag", "Ag", "Ag", "Ag", "Ag", "Ag", "Ag", "Ag", "Ag", "Ag", "Ag", "Ag", "Ag", "Ag", "Ag", "Ag", "Ag", "Ag", "Ag", "Ag", "Ag", "Ag", "Ag", "Ag", "Ag", "Ag", "Ag", "Ag", "Ag", "Ag", "Ag", "Ag", "Ag", "Ag", "Ag", "Ag"], "cartesian_positions_angstrom": [[1.456, 2.902, -17.756], [-2.165, 10.839, -17.794], [-1.44, 5.752, -17.754], [-4.334, 8.671, -17.745], [-3.58, 3.62, -17.643], [3.592, 5.037, -17.658], [-1.841, 8.333, -16.351], [-6.821, 9.004, -16.36], [-4.031, 6.197, -16.311], [-4.631, 11.139, -16.316], [-1.068, 3.185, -16.162], [1.082, 5.475, -16.161], [1.617, 2.84, -15.016], [-1.605, 5.823, -15.014], [-2.164, 10.839, -14.935], [0.602, 8.046, -14.755], [-0.586, 0.619, -14.756], [-4.33, 8.669, -14.725], [-4.478, 11.17, -13.26], [-4.193, 6.169, -13.257], [0.117, 5.85, -12.886], [-0.116, 2.836, -12.896], [-2.168, 10.845, -11.767], [-2.135, 6.425, -11.52], [2.134, 2.256, -11.522], [-2.165, 2.173, -11.305], [-2.189, 8.691, -10.112], [-6.482, 8.662, -10.113], [2.258, 4.318, -9.852], [-2.252, 4.363, -9.851], [-4.336, 8.674, -8.528], [0.002, 4.339, -8.412], [-8.552, 8.654, -8.412], [-0.118, 8.695, -8.412], [0.016, 2.16, -6.896], [-0.015, 6.516, -6.896], [-4.352, 6.539, -6.915], [-4.32, 10.808, -6.915], [-6.504, 6.504, -5.366], [2.168, 2.168, -5.366], [-2.168, 2.168, -5.366], [-2.168, 6.504, -5.366], [-6.504, 8.672, -3.833], [2.168, 4.336, -3.833], [-2.168, 4.336, -3.833], [-2.168, 8.672, -3.833], [-4.336, 4.336, -2.3], [-4.336, 8.672, -2.3], [0.0, 0.0, -2.3], [0.0, 4.336, -2.3], [-4.336, 6.504, -0.766], [-4.336, 10.84, -0.766], [0.0, 2.168, -0.766], [0.0, 6.504, -0.766], [-2.168, 2.168, 0.766], [-2.168, 6.504, 0.766], [-6.504, 6.504, 0.766], [2.168, 2.168, 0.766], [-2.168, 4.336, 2.3], [-2.168, 8.672, 2.3], [-6.504, 8.672, 2.3], [2.168, 4.336, 2.3], [0.0, 0.0, 3.833], [0.0, 4.336, 3.833], [-4.336, 4.336, 3.833], [-4.336, 8.672, 3.833], [0.0, 2.168, 5.366], [0.0, 6.504, 5.366], [-4.336, 6.504, 5.366], [-4.336, 10.84, 5.366], [-6.505, 6.502, 6.89], [2.162, 2.281, 6.882], [-2.168, 2.167, 6.955], [-2.163, 6.387, 6.882], [-6.528, 8.756, 8.325], [-2.147, 8.584, 8.324], [-2.152, 4.304, 8.561], [2.152, 4.364, 8.56], [-4.339, 8.663, 9.778], [-4.416, 4.364, 9.98], [-4.258, 12.969, 9.981], [0.001, 4.33, 10.215], [-4.997, 6.608, 11.354], [-3.684, 10.721, 11.357], [-0.32, 6.638, 11.718], [0.322, 2.026, 11.715], [2.173, 6.498, 13.194], [-5.89, 10.25, 13.217], [-2.784, 7.092, 13.212], [0.01, 4.332, 13.4], [-7.992, 8.119, 13.474], [-0.678, 9.225, 13.48], [-3.316, 9.766, 14.617], [-5.357, 7.578, 14.62], [-0.298, 6.798, 14.774], [0.306, 1.867, 14.78], [-2.498, 4.655, 14.815], [2.513, 4.009, 14.828], [-5.797, 10.083, 16.119], [-2.876, 7.252, 16.102], [2.173, 6.495, 16.21], [0.007, 4.328, 16.259], [-0.744, 9.391, 16.219], [-7.929, 7.948, 16.216], [-0.365, 6.858, 17.63], [2.54, 3.941, 17.669], [-3.277, 9.755, 17.564], [-2.537, 4.702, 17.644], [0.372, 1.796, 17.645], [-5.408, 7.583, 17.574], [0.011, 4.32, 19.11], [-5.79, 10.099, 19.057], [-2.898, 7.229, 19.005], [2.177, 6.477, 19.061], [-3.608, 12.28, 19.056], [-0.742, 9.395, 19.055], [0.364, 1.805, 20.54], [-5.422, 7.587, 20.472], [-2.52, 4.678, 20.47], [2.535, 3.938, 20.548], [-3.278, 9.753, 20.446], [-0.363, 6.851, 20.486]]}, "structure_relaxed_in_r2scan": {"lattice_angstrom": [[4.336, 4.336, 0.0], [-8.672, 8.672, 0.0], [-0.753, -3.593, 39.714]], "species": ["Ag", "Ag", "Ag", "Ag", "Ag", "Ag", "Ag", "Ag", "Ag", "Ag", "Ag", "Ag", "Ag", "Ag", "Ag", "Ag", "Ag", "Ag", "Sb", "Sb", "Sb", "Sb", "Ga", "Ga", "Ga", "Ga", "Sb", "Sb", "Sb", "Sb", "Ga", "Ga", "Ga", "Ga", "Sb", "Sb", "Sb", "Sb", "Ga", "Ga", "Ga", "Ga", "Sb", "Sb", "Sb", "Sb", "Ga", "Ga", "Ga", "Ga", "Sb", "Sb", "Sb", "Sb", "Ga", "Ga", "Ga", "Ga", "Sb", "Sb", "Sb", "Sb", "Ga", "Ga", "Ga", "Ga", "Sb", "Sb", "Sb", "Sb", "Ga", "Ga", "Ga", "Ga", "Sb", "Sb", "Sb", "Sb", "Ga", "Ga", "Ga", "Ga", "Sb", "Sb", "Sb", "Sb", "Ag", "Ag", "Ag", "Ag", "Ag", "Ag", "Ag", "Ag", "Ag", "Ag", "Ag", "Ag", "Ag", "Ag", "Ag", "Ag", "Ag", "Ag", "Ag", "Ag", "Ag", "Ag", "Ag", "Ag", "Ag", "Ag", "Ag", "Ag", "Ag", "Ag", "Ag", "Ag", "Ag", "Ag", "Ag", "Ag"], "cartesian_positions_angstrom": [[1.465, 2.892, -17.779], [-2.159, 10.826, -17.811], [-1.437, 5.732, -17.771], [-4.329, 8.657, -17.771], [-3.575, 3.62, -17.665], [3.596, 5.015, -17.675], [-1.839, 8.321, -16.373], [-6.815, 8.992, -16.368], [-4.013, 6.189, -16.305], [-4.65, 11.124, -16.321], [-1.096, 3.174, -16.193], [1.113, 5.472, -16.17], [1.564, 2.833, -15.048], [-1.561, 5.813, -15.043], [-2.171, 10.804, -14.979], [0.596, 8.051, -14.78], [-0.577, 0.604, -14.789], [-4.327, 8.668, -14.746], [-4.48, 11.14, -13.243], [-4.206, 6.202, -13.241], [0.067, 5.832, -12.836], [-0.078, 2.844, -12.847], [-2.17, 10.861, -11.754], [-2.167, 6.435, -11.471], [2.158, 2.256, -11.473], [-2.17, 2.173, -11.302], [-2.194, 8.71, -10.085], [-6.487, 8.658, -10.08], [2.259, 4.329, -9.835], [-2.267, 4.353, -9.838], [-4.339, 8.677, -8.514], [-0.003, 4.34, -8.417], [-8.554, 8.659, -8.395], [-0.125, 8.695, -8.398], [0.016, 2.168, -6.889], [-0.019, 6.512, -6.891], [-4.35, 6.541, -6.906], [-4.321, 10.81, -6.905], [-6.504, 6.504, -5.366], [2.168, 2.168, -5.366], [-2.168, 2.168, -5.366], [-2.168, 6.504, -5.366], [-6.504, 8.672, -3.833], [2.168, 4.336, -3.833], [-2.168, 4.336, -3.833], [-2.168, 8.672, -3.833], [-4.336, 4.336, -2.3], [-4.336, 8.672, -2.3], [0.0, 0.0, -2.3], [0.0, 4.336, -2.3], [-4.336, 6.504, -0.766], [-4.336, 10.84, -0.766], [0.0, 2.168, -0.766], [0.0, 6.504, -0.766], [-2.168, 2.168, 0.766], [-2.168, 6.504, 0.766], [-6.504, 6.504, 0.766], [2.168, 2.168, 0.766], [-2.168, 4.336, 2.3], [-2.168, 8.672, 2.3], [-6.504, 8.672, 2.3], [2.168, 4.336, 2.3], [0.0, 0.0, 3.833], [0.0, 4.336, 3.833], [-4.336, 4.336, 3.833], [-4.336, 8.672, 3.833], [0.0, 2.168, 5.366], [0.0, 6.504, 5.366], [-4.336, 6.504, 5.366], [-4.336, 10.84, 5.366], [-6.504, 6.498, 6.892], [2.166, 2.281, 6.876], [-2.167, 2.165, 6.945], [-2.163, 6.381, 6.878], [-6.514, 8.758, 8.312], [-2.151, 8.573, 8.315], [-2.133, 4.298, 8.542], [2.151, 4.364, 8.535], [-4.334, 8.662, 9.776], [-4.401, 4.332, 9.943], [-4.258, 12.996, 9.941], [0.019, 4.328, 10.207], [-5.013, 6.565, 11.31], [-3.67, 10.759, 11.31], [-0.298, 6.623, 11.702], [0.304, 2.025, 11.703], [2.171, 6.502, 13.206], [-5.894, 10.253, 13.246], [-2.776, 7.087, 13.238], [-0.023, 4.323, 13.44], [-7.992, 8.062, 13.508], [-0.68, 9.261, 13.502], [-3.32, 9.732, 14.647], [-5.354, 7.602, 14.622], [-0.302, 6.813, 14.765], [0.295, 1.843, 14.78], [-2.506, 4.651, 14.83], [2.502, 4.013, 14.825], [-5.812, 10.082, 16.129], [-2.871, 7.249, 16.121], [2.167, 6.495, 16.228], [0.002, 4.328, 16.269], [-0.756, 9.385, 16.228], [-7.933, 7.951, 16.235], [-0.368, 6.853, 17.642], [2.533, 3.941, 17.678], [-3.289, 9.765, 17.592], [-2.546, 4.714, 17.666], [0.363, 1.806, 17.661], [-5.406, 7.577, 17.581], [0.008, 4.325, 19.136], [-5.8, 10.102, 19.082], [-2.907, 7.239, 19.031], [2.163, 6.484, 19.095], [-3.61, 12.292, 19.083], [-0.747, 9.396, 19.071], [0.343, 1.823, 20.582], [-5.429, 7.594, 20.505], [-2.521, 4.683, 20.501], [2.531, 3.942, 20.571], [-3.292, 9.762, 20.487], [-0.383, 6.864, 20.525]]}}], "notes_on_the_results": {"notes": ["in cells 2 and 4 the two interfaces together are rich in the semiconductor's anions, as the search could choose among a face's endings and add atoms; a real contact with fewer to draw on could have another barrier", "the search could add or remove atoms at the chemical potentials given, as if from a reservoir, and the interface energy includes what that gained; had the two crystals been their only source, with pure elements left over, the same cells would give 0.72 J/m², or less if those elements reacted in turn", "the calculated gap is 0.2 to 0.4 eV narrower than the measured one"]}, "run_times": ["structure search with the learned potential PET-MAD, 5 runs (58 to 134 atoms): 349 to 654 s each on 16 vCPUs (AMD EPYC).", "r²SCAN relaxation in our DFT code, 4 runs (58 to 134 atoms): 55 to 341 s each on 16 vCPUs (AMD EPYC, Intel Xeon).", "r²SCAN single point in our DFT code (118 atoms): 1,026 s on 16 vCPUs (AMD EPYC).", "r²SCAN single point in our DFT code, 2 runs (58 to 122 atoms): 91 to 144 s each on 16 vCPUs (AMD EPYC, Intel Xeon).", "r²SCAN single point in our DFT code (134 atoms): 169 s on 60 vCPUs (AMD EPYC)."]}